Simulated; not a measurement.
{"guest": "Mg", "face": "tetragonal MoSi₂(112)", "about": "Mg in place of Mo, from the face inwards. That bears on whether it gathers at the face of a growing film of MoSi2, or is buried in it. The face was cut from the crystal with a = 3.22, c = 7.87 Å, with Si outermost. Its outer atoms shift off their symmetric places, in patterns that lie within 0.02 eV a cell of one another.", "method": "Plane-wave PAW DFT in VASP 6.6.1, with its usual datasets at 450 eV. rev-vdW-DF2 made the structures, from the proposals of the learned potential PET-MAD. RPBE, BEEF-vdW and r²SCAN+rVV10 are single points on those, with all lengths scaled to each one's own lattice. The face is an ideal one, in a small cell with no other defect, and energies are electronic unless they say otherwise. The slab is Mo20Si48, 10.3 Å thick with its lowest 20 atoms held, in a cell of 0.83 nm² by 24 Å. Its k-mesh is 3×2 shifted for structures and 4×4 shifted for energies, which are extrapolated from a Gaussian smearing of 0.2 eV, and have a dipole correction. The slab's runs have no spin, and each state was tested for a magnet from one start in rev-vdW-DF2. As the clean slab relaxed, an atom moved by 0.34 Å from the ideal cut. Against rev-vdW-DF2's, lengths are +0.5% in RPBE, +0.0% in BEEF-vdW, -0.5% in r²SCAN+rVV10. The guest is counted from solid Mg, and the atom that it replaces from solid Mo, which needn't be in equilibrium with this compound.", "search": "One Mo atom was replaced in each of 3 of its planes. At each site, PET-MAD relaxed 32 starts up to 1.5 Å off the site, and DFT the lowest one or two that stayed within 2.4 Å of it and left the other atoms on theirs. Any structure in which whole planes of the film had slid was set aside, even if lower, since these values are for the unfaulted film. The guest may be lower between the atoms, on top of the face, or where a neighbour has filled the site, none of which is sought here, and nor is any barrier.", "known_errors": ["Our check against measurements, mostly quoted ones, had only lone atoms in pure metals, with no halogen and only two on a lattice site. It added the interstitials' zero-point energies. For the deepest H's energy against the enthalpy of solution in the bulk, in 14 cases (H), rev-vdW-DF2 was off by a mean 0.11 eV (24% of their mean size), and by 21% in the changes between them, which met our mark. The first figure is 42% in RPBE, 52% in BEEF-vdW and 23% in r²SCAN+rVV10. For the face's state against the deepest, beside the enthalpy of segregation, in 15 cases (C, S, Si and H), rev-vdW-DF2 was off by a mean 0.29 eV (23% of their mean size), and by 56% in the changes between them, which missed our mark. The first figure is 25% in RPBE, 25% in BEEF-vdW and 30% in r²SCAN+rVV10. Those on a lattice site were off by 0.70 eV (50%) and 0.75 eV (79%), against measurements that we had marked beforehand as weak.", "In random samples, the differences between a case's states and tops moved by a mean 0.01 eV (1% of their mean size) and at most 0.10 eV, in 174 cases, with two more k-points each way in rev-vdW-DF2. Lone atoms' formation energies then moved by a mean 0.01 eV (1% of their mean size) and at most 0.14 eV, in 171 cases. The Bader charges' grid wasn't tested.", "Our DFT code, a second code with its own datasets, differed on the energies between states and tops by a mean 0.02 eV (1% of their mean size) and at most 0.14 eV, in 122 cases, and in r²SCAN+rVV10 by a mean 0.02 eV (1% of their mean size) and at most 0.15 eV, in 122 cases. It didn't repeat the formation energies.", "On lattice sites, a larger slab moved those differences in rev-vdW-DF2 by a mean 0.11 eV (13% of their mean size) and at most 0.53 eV, in 18 cases, and the formation energies by a mean 0.09 eV (5% of their mean size) and at most 0.59 eV, in 20 cases.", "Between the atoms, a larger slab moved those differences in rev-vdW-DF2 by a mean 0.08 eV (4% of their mean size) and at most 0.37 eV, in 9 cases, and the formation energies by a mean 0.05 eV (4% of their mean size) and at most 0.20 eV, in 9 cases.", "With three times the starts, on the same potential, 1 of 119 states and 1 of 15 tops were new or over 0.05 eV lower."], "sites": [{"site_under_the_outermost_atoms_Å": 1.1, "the_guest_lies": "beside or over the vacancy, rather than in it", "formation_energy_eV": {"rev-vdW-DF2": 2.21, "RPBE": 2.39, "BEEF-vdW": 2.47, "r²SCAN+rVV10": 2.64, "range": "0.43 eV, 18% of their mean size", "signs": "agree"}, "energy_over_that_at_5.0_Å_eV": {"rev-vdW-DF2": -0.62, "RPBE": -0.53, "BEEF-vdW": -0.55, "r²SCAN+rVV10": -0.6, "range": "0.09 eV, 16% of their mean size", "signs": "agree"}, "in_rev-vdW-DF2": {"move_off_the_site_Å": 1.07, "height_over_the_clean_face's_outermost_atoms_Å": -0.14, "nearest_neighbours_Å": {"Si": [2.65, 2.7, 2.7, 2.77, 2.84, 2.84, 2.96]}, "bader_charge_e": 1.48, "largest_move_of_a_film_atom_Å": 0.96, "it_and_its_neighbours_Å": "Mg 0.00 0.00 -0.14; Si 0.00 2.53 0.65; Si 2.29 -1.41 -0.43; Si -2.28 -1.42 -0.43; Si 0.00 -2.76 0.02; Si -2.29 0.76 -1.65; Si 2.29 0.76 -1.65; Si 0.00 1.95 -2.37"}}, {"site_under_the_outermost_atoms_Å": 3.1, "the_guest_lies": "in the site", "formation_energy_eV": {"rev-vdW-DF2": 2.53, "RPBE": 2.58, "BEEF-vdW": 2.67, "r²SCAN+rVV10": 2.86, "range": "0.33 eV, 12% of their mean size", "signs": "agree"}, "energy_over_that_at_5.0_Å_eV": {"rev-vdW-DF2": -0.31, "RPBE": -0.35, "BEEF-vdW": -0.35, "r²SCAN+rVV10": -0.38, "range": "0.07 eV, 20% of their mean size", "signs": "agree"}, "in_rev-vdW-DF2": {"move_off_the_site_Å": 0.32, "height_over_the_clean_face's_outermost_atoms_Å": -2.76, "nearest_neighbours_Å": {"Si": [2.69, 2.71, 2.72, 2.75, 2.77, 2.77, 2.8, 2.85, 2.9, 2.92, 3.21], "Mo": [3.01, 3.02]}, "bader_charge_e": 1.54, "largest_move_of_a_film_atom_Å": 1.46, "it_and_its_neighbours_Å": "Mg 0.00 0.00 -2.76; Si -0.01 2.22 -1.24; Si 2.30 1.07 -3.71; Si -2.31 1.06 -3.71; Si 2.43 -1.24 -2.45; Si -0.01 2.25 -4.37; Si -2.46 -1.24 -2.46; Si 0.00 -2.57 -1.64; Si -0.02 -2.33 -4.40; Si -1.16 -1.01 -0.29; Si -0.01 -0.07 -5.67; Mo 2.34 1.05 -1.17; Mo -2.36 1.04 -1.17; Si 1.51 -1.18 -0.19"}}, {"site_under_the_outermost_atoms_Å": 5.0, "the_guest_lies": "in the site", "formation_energy_eV": {"rev-vdW-DF2": 2.83, "RPBE": 2.92, "BEEF-vdW": 3.02, "r²SCAN+rVV10": 3.24, "range": "0.41 eV, 14% of their mean size", "signs": "agree"}, "in_rev-vdW-DF2": {"move_off_the_site_Å": 0.04, "height_over_the_clean_face's_outermost_atoms_Å": -5.0, "nearest_neighbours_Å": {"Si": [2.65, 2.66, 2.69, 2.69, 2.69, 2.69, 2.69, 2.7, 2.72, 2.72], "Mo": [3.17, 3.17, 3.2, 3.2]}, "bader_charge_e": 1.53, "largest_move_of_a_film_atom_Å": 0.19, "it_and_its_neighbours_Å": "Mg 0.00 0.00 -5.00; Si 0.00 0.01 -7.64; Si 0.00 -0.03 -2.33; Si -2.34 -1.14 -4.31; Si 2.34 -1.14 -4.31; Si 2.34 1.14 -5.68; Si 0.00 2.31 -3.61; Si -2.34 1.14 -5.68; Si 0.00 -2.33 -3.63; Si 0.00 -2.31 -6.43; Si 0.00 2.33 -6.40; Mo 2.26 1.12 -3.07; Mo -2.26 1.12 -3.07; Mo 2.26 -1.12 -6.96; Mo -2.27 -1.12 -6.96"}}], "doubts": ["Some of these results are doubtful; see the notes after them."], "notes_on_the_results": {"doubts": ["The state at 3.1 Å has one of the film's atoms 1.5 Å off its site, so its energy includes that rearrangement."]}, "run_times": ["rev-vdW-DF2 single points on a crystal at several volumes in VASP, 3 runs (1 to 3 atoms): 353 to 495 s each on 16 vCPUs (AMD EPYC).", "RPBE single points on a crystal at several volumes in VASP, 3 runs (1 to 3 atoms): 25 to 72 s each on 16 vCPUs (AMD EPYC).", "BEEF-vdW single points on a crystal at several volumes in VASP, 3 runs (1 to 3 atoms): 420 to 454 s each on 16 vCPUs (AMD EPYC).", "r²SCAN+rVV10 single points on a crystal at several volumes in VASP, 3 runs (1 to 3 atoms): 94 to 568 s each on 16 vCPUs (AMD EPYC).", "a search with the learned potential PET-MAD, 4 runs (68 atoms): 65 to 81 s each on 16 vCPUs (AMD EPYC).", "rev-vdW-DF2 relaxation of a slab in VASP, with the learned potential PET-MAD choosing the steps, 7 runs (68 atoms): 359 to 1,428 s each on 16 vCPUs (AMD EPYC, Intel Xeon).", "rev-vdW-DF2 single point on a slab in VASP, with Bader's charges by critic2, 5 runs (68 atoms): 613 to 1,002 s each on 16 vCPUs (AMD EPYC, Intel Xeon).", "RPBE, BEEF-vdW and r²SCAN+rVV10 single points on a slab in VASP, 4 runs (68 atoms): 1,846 to 2,379 s each on 16 vCPUs (AMD EPYC, Intel Xeon).", "rev-vdW-DF2 test for spin in VASP, 4 runs (68 atoms): 803 to 1,069 s each on 16 vCPUs (AMD EPYC)."]}